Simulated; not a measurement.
{"formula": "Ca2Pb", "space_group": "Pnma", "property": "infrared spectrum", "method": {"name": "r²SCAN, from the harmonic vibrations at Γ and the Born charges", "program": "dft", "known_error": "In our tests of r²SCAN on 200 measured infrared and Raman lines of 41 crystals, half of the frequencies were within 1.6% and nine in ten within 7%, soft ones worst, but no intensity was compared with a measurement."}, "notes": ["By symmetry, the optical modes are 6Ag + 3B1g + 6B2g + 3B3g, seen in Raman spectra alone; 5B1u + 2B2u + 5B3u, seen in infrared spectra alone; and 3Au, seen in neither.", "The lines are at their harmonic, transverse frequencies. Stability away from Γ wasn't calculated. Intensities are areas, averaged over directions and for a mole of the formula as it's written. A relative one has the largest as 100, and is null where symmetry forbids the line. Brackets give the direction of the field that is absorbed. Only the main shares of the kinetic energy are given.", "The remaining notes are on the crystal's structure and ground state.", "The ground state's two gaps alone don't show whether spin–orbit coupling has inverted the bands.", "Without spin–orbit coupling, the gap in r²SCAN of a compound of Pb, Bi or Po can be far wider than the real one, as it is in PbTe and Bi₂Te₃.", "With spin–orbit coupling a gap in r²SCAN is usually too narrow, unless the bands are inverted, so it needn't be nearer the real one than the gap without."], "caution": "Some of these results are doubtful; see the notes after them.", "structure": {"cell": {"a": 7.991, "b": 5.111, "c": 9.581}, "sites": [["Ca", "4c", 0.021, 0.25, 0.184], ["Ca", "4c", 0.1575, 0.25, 0.5717], ["Pb", "4c", 0.2507, 0.25, 0.8928]], "relaxed_in": "r²SCAN", "starting_structure": "a calculated one from the Materials Project"}, "values": {"infrared_active_lines": 12, "strongest_line_cm-1": 117, "its_intensity_km_per_mol": 229, "total_intensity_km_per_mol": 697, "highest_polar_longitudinal_frequency_cm-1": 190, "lines": [{"frequency_cm-1": 46, "symmetry": "Au", "relative_intensity": null, "raman_active": false, "kinetic_energy": "Pb 89%"}, {"frequency_cm-1": 51, "symmetry": "B1u (∥ c)", "relative_intensity": 2, "raman_active": false, "kinetic_energy": "Pb 86%"}, {"frequency_cm-1": 53, "symmetry": "Ag", "relative_intensity": null, "raman_active": true, "kinetic_energy": "Pb 89%"}, {"frequency_cm-1": 61, "symmetry": "B3g", "relative_intensity": null, "raman_active": true, "kinetic_energy": "Pb 94%"}, {"frequency_cm-1": 63, "symmetry": "Ag", "relative_intensity": null, "raman_active": true, "kinetic_energy": "Pb 97%"}, {"frequency_cm-1": 64, "symmetry": "B1g", "relative_intensity": null, "raman_active": true, "kinetic_energy": "Pb 94%"}, {"frequency_cm-1": 65, "symmetry": "B2g", "relative_intensity": null, "raman_active": true, "kinetic_energy": "Pb 97%"}, {"frequency_cm-1": 70, "symmetry": "B3u (∥ a)", "relative_intensity": 10, "raman_active": false, "kinetic_energy": "Pb 78%, Ca 22%"}, {"frequency_cm-1": 82, "symmetry": "B2g", "relative_intensity": null, "raman_active": true, "kinetic_energy": "Pb 98%"}, {"frequency_cm-1": 102, "symmetry": "Ag", "relative_intensity": null, "raman_active": true, "kinetic_energy": "Ca 99%"}, {"frequency_cm-1": 106, "symmetry": "B3u (∥ a)", "relative_intensity": 74, "raman_active": false, "kinetic_energy": "Ca 64%, Pb 36%"}, {"frequency_cm-1": 108, "symmetry": "B1g", "relative_intensity": null, "raman_active": true, "kinetic_energy": "Ca 97%"}, {"frequency_cm-1": 108, "symmetry": "B1u (∥ c)", "relative_intensity": 40, "raman_active": false, "kinetic_energy": "Ca 80%, Pb 20%"}, {"frequency_cm-1": 117, "symmetry": "B2u (∥ b)", "relative_intensity": 100, "raman_active": false, "kinetic_energy": "Ca 77%, Pb 23%"}, {"frequency_cm-1": 117, "symmetry": "Au", "relative_intensity": null, "raman_active": false, "kinetic_energy": "Ca 97%"}, {"frequency_cm-1": 120, "symmetry": "B3u (∥ a)", "relative_intensity": 11, "raman_active": false, "kinetic_energy": "Ca 90%"}, {"frequency_cm-1": 120, "symmetry": "Ag", "relative_intensity": null, "raman_active": true, "kinetic_energy": "Ca 96%"}, {"frequency_cm-1": 122, "symmetry": "B2g", "relative_intensity": null, "raman_active": true, "kinetic_energy": "Ca 99%"}, {"frequency_cm-1": 123, "symmetry": "B3g", "relative_intensity": null, "raman_active": true, "kinetic_energy": "Ca 99%"}, {"frequency_cm-1": 126, "symmetry": "B1u (∥ c)", "relative_intensity": 55, "raman_active": false, "kinetic_energy": "Ca 83%, Pb 17%"}, {"frequency_cm-1": 142, "symmetry": "B2g", "relative_intensity": null, "raman_active": true, "kinetic_energy": "Ca 99%"}, {"frequency_cm-1": 151, "symmetry": "B2g", "relative_intensity": null, "raman_active": true, "kinetic_energy": "Ca 98%"}, {"frequency_cm-1": 151, "symmetry": "B3u (∥ a)", "relative_intensity": 1, "raman_active": false, "kinetic_energy": "Ca 96%"}, {"frequency_cm-1": 173, "symmetry": "Ag", "relative_intensity": null, "raman_active": true, "kinetic_energy": "Ca 99%"}, {"frequency_cm-1": 177, "symmetry": "Au", "relative_intensity": null, "raman_active": false, "kinetic_energy": "Ca 92%"}, {"frequency_cm-1": 179, "symmetry": "B2u (∥ b)", "relative_intensity": 4, "raman_active": false, "kinetic_energy": "Ca 95%"}, {"frequency_cm-1": 180, "symmetry": "Ag", "relative_intensity": null, "raman_active": true, "kinetic_energy": "Ca 91%"}, {"frequency_cm-1": 185, "symmetry": "B3g", "relative_intensity": null, "raman_active": true, "kinetic_energy": "Ca 95%"}, {"frequency_cm-1": 186, "symmetry": "B3u (∥ a)", "relative_intensity": 0, "raman_active": false, "kinetic_energy": "Ca 100%"}, {"frequency_cm-1": 187, "symmetry": "B1u (∥ c)", "relative_intensity": 8, "raman_active": false, "kinetic_energy": "Ca 95%"}, {"frequency_cm-1": 188, "symmetry": "B1u (∥ c)", "relative_intensity": 0, "raman_active": false, "kinetic_energy": "Ca 100%"}, {"frequency_cm-1": 200, "symmetry": "B1g", "relative_intensity": null, "raman_active": true, "kinetic_energy": "Ca 96%"}, {"frequency_cm-1": 209, "symmetry": "B2g", "relative_intensity": null, "raman_active": true, "kinetic_energy": "Ca 99%"}]}, "ground_state": {"method": "r²SCAN", "program": "dft", "energy_above_hull_meV_per_atom": 0, "magnetic_order": "none"}, "notes_on_the_results": {"notes": ["The Born charges, as means over directions and each element's atoms, are 1.83 for Ca and −3.66 for Pb. A line's dipole needn't follow from the mean Born charges, since their principal values run from 1.32 to 2.34 for Ca.", "Spin–orbit coupling may invert the bands, and these values, which leave it out, could then be far off."]}, "run_times": {"this_property": ["r²SCAN DFPT Γ-point phonons, permittivity and Born charges with their ground state (12 atoms, 108 k-points, further k-points of its own for the field's response): 4.0 min on 16 vCPUs (Intel Xeon)."]}}